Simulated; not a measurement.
{"material": "amorphous As₂₃Se₄₂Te₃₅", "family": "selector and phase-change alloys", "design": {"base": "Se", "second": "As", "second_percent": 23, "third": "Te", "third_percent": 35, "fourth": null, "fourth_percent": 0}, "nominal_atomic_percent": {"As": 23.0, "Se": 42.0, "Te": 35.0}, "method": "One cell of this glass, which learned potentials quenched from the melt and DFT then relaxed. One cell's values scatter about the glass's. The melts were cooled under a load, which was chosen to bring six trial glasses near their measured densities. So fast a quench leaves more disorder than a real glass has, and the composition may really crystallise or unmix. VASP then calculated the cells in r²SCAN+rVV10 at one k-point, without spin. A cell counts as relaxed if no force is over 0.15 eV/Å. A learned potential proposes how the ions follow a strain or a field, and directions in which it slides are pinned. That can leave one cell's modulus a fifth too high. The moduli are Voigt's averages, an upper bound. Neighbours are counted within 0.4 Å of the sum of their covalent radii but not across four-membered rings, and their means are over the atoms. The mean bond length averages each kind of bond's median. The formation energy is from the elements' crystals and molecules, whose runs had their own cutoff and k-meshes, with no correction. The electrons' responses are plain r²SCAN's. The spectrum is of independent electrons on a finer mesh, with the empty bands raised by HSE06's shift. Tauc's line is fitted where α is 100,000 to 400,000 per cm. The index is at 1550 nm, from that spectrum alone. The index leaves out the defects' absorption, below the Tauc gap or under 0.25 eV in r²SCAN. A nearly gapless cell's index can be a fifth from the others'.", "check_against_measurements": {"summary": "Against measurements on chalcogenide films and glasses, this method's mean error, and its root-mean-square error in a change, were: density 3% low and 4% (32 cases, and 1 with no value); Young's modulus 14% low and 20% (32 cases); index 7% high and 11% (18 cases); dielectric constant κ 4% high and 24% (8 cases, and 2 with no value); Tauc gap 22% low and 29% (27 cases). Over amorphous materials of all sorts, they were 1% high and 2% for 50 bond lengths, and 1% high and 13% for 53 coordination numbers. Between like materials the Tauc gap did no better than predicting no change. There were too few cases to judge dielectric constant κ. No formation energy or thermal conductivity was compared.", "properties": {"density": {"bar": "met", "least_change_taken_as_resolved": "10%"}, "Young's modulus": {"bar": "missed, with an error in a change of 20%, against a bar of 13% and 44% for predicting no change", "least_change_taken_as_resolved": "22%"}, "refractive index": {"bar": "missed, with an error in a change of 11%, against a bar of 3.5% and 22% for predicting no change", "least_change_taken_as_resolved": "13%"}, "mean bond length": {"bar": "missed, with an error in a change of 2.7% among films, against a bar of 2% and 22% for predicting no change", "least_change_taken_as_resolved": "4%"}, "mean coordination number": {"bar": "missed, with an error in a change of 13% (15% among films), against a bar of 10% and 69% for predicting no change", "least_change_taken_as_resolved": "17%"}}, "failed": {"Tauc gap, between like materials": "an error in a change of 29%, against a bar of 9% and 24% for predicting no change"}}, "atoms_in_the_cell": {"As": 24, "Se": 43, "Te": 36}, "density_g_per_cm3": 4.955, "youngs_modulus_gpa": 16.472, "mean_coordination": 2.291, "mean_bond_length_angstrom": 2.554, "formation_energy_ev_per_atom": 0.05, "refractive_index": 3.917, "tauc_gap_ev": 0.737, "bulk_modulus_gpa": 15.243, "shear_modulus_gpa": 6.24, "hse06_gap_between_levels_at_gamma_ev": 0.462, "failures": ["It gave no response to a field. Its gap in r²SCAN is under 0.25 eV, which is too narrow for a finite field."], "structure_from_the_learned_potential": {"cubic_cell_side_angstrom": 14.783, "positions_angstrom": {"As": [[0.715, 9.146, 10.309], [8.636, 4.487, 5.486], [6.678, 3.551, 14.545], [0.636, 10.927, 2.229], [12.255, 7.028, 13.857], [3.632, 9.78, 0.626], [9.203, 0.037, 3.799], [8.704, 6.384, 8.848], [6.429, 1.916, 4.012], [0.864, 0.014, 9.688], [7.107, 4.101, 11.208], [6.438, 5.381, 3.427], [9.709, 11.397, 3.179], [11.156, 13.227, 12.85], [14.664, 0.889, 0.423], [9.151, 8.231, 12.48], [12.948, 6.702, 1.966], [3.805, 13.466, 11.902], [0.728, 7.732, 13.61], [12.597, 13.274, 2.269], [14.738, 0.837, 3.978], [6.231, 8.762, 9.958], [6.719, 12.331, 10.657], [0.739, 11.489, 9.507]], "Se": [[13.41, 11.862, 10.5], [1.857, 9.895, 4.082], [11.735, 8.766, 2.257], [6.061, 14.377, 11.869], [9.714, 13.231, 10.857], [10.885, 12.227, 5.147], [8.452, 9.482, 9.901], [10.942, 5.175, 5.071], [5.089, 0.149, 2.95], [13.976, 13.258, 0.281], [14.447, 6.572, 3.889], [14.762, 2.219, 10.111], [1.515, 0.839, 13.457], [3.437, 3.936, 2.8], [7.839, 12.942, 3.071], [4.254, 6.203, 2.86], [1.959, 12.606, 6.044], [8.368, 1.955, 2.507], [5.803, 5.158, 12.95], [7.907, 6.325, 1.821], [9.935, 6.641, 14.239], [2.654, 11.897, 1.307], [4.382, 11.568, 10.523], [7.267, 6.508, 5.399], [8.151, 2.614, 12.863], [1.558, 0.902, 2.135], [2.841, 8.178, 9.582], [3.16, 0.422, 10.326], [9.689, 13.762, 14.678], [7.126, 13.295, 8.337], [7.802, 0.728, 5.642], [2.477, 6.513, 12.525], [9.841, 11.428, 7.115], [5.139, 4.156, 6.525], [12.564, 0.853, 2.793], [9.136, 5.446, 11.029], [4.732, 2.095, 14.367], [11.623, 8.007, 6.568], [8.883, 4.154, 7.849], [6.301, 6.43, 9.177], [8.542, 9.522, 4.197], [0.113, 4.344, 0.118], [14.418, 12.619, 3.732]], "Te": [[1.714, 8.009, 1.236], [1.416, 0.311, 6.61], [11.732, 1.721, 9.876], [11.306, 4.72, 2.535], [5.023, 9.38, 2.886], [6.484, 8.321, 13.393], [13.214, 14.288, 6.843], [14.647, 11.401, 7.014], [13.704, 7.062, 7.808], [7.589, 8.894, 1.849], [12.501, 9.852, 0.068], [9.11, 0.815, 10.073], [5.91, 9.581, 7.378], [4.739, 2.394, 8.257], [11.755, 1.842, 6.999], [3.457, 4.303, 10.183], [4.363, 0.39, 6.109], [14.518, 3.44, 4.483], [9.612, 10.549, 13.948], [3.245, 8.858, 7.145], [1.646, 4.006, 12.803], [12.424, 5.806, 9.898], [0.062, 13.771, 12.044], [6.733, 11.069, 13.64], [1.474, 10.055, 12.677], [12.518, 4.275, 13.935], [12.08, 8.135, 11.412], [2.616, 3.811, 5.223], [5.828, 0.0, 0.501], [10.44, 1.481, 0.142], [11.746, 10.081, 8.165], [12.239, 0.905, 12.815], [14.457, 8.86, 5.03], [5.114, 12.555, 7.013], [1.746, 5.202, 8.275], [14.564, 3.156, 7.58]]}}, "structure_relaxed_by_dft": {"cubic_cell_side_angstrom": 14.858, "positions_angstrom": {"As": [[0.654, 9.213, 10.312], [8.865, 4.654, 5.597], [6.477, 3.536, 0.019], [0.774, 10.619, 2.26], [12.277, 7.266, 14.037], [3.904, 9.834, 0.525], [9.265, 14.759, 3.601], [8.754, 6.385, 9.211], [6.433, 1.655, 4.136], [1.139, 14.744, 9.488], [7.045, 4.06, 11.562], [6.268, 5.371, 3.863], [9.828, 11.301, 3.035], [11.077, 13.553, 12.669], [0.002, 0.725, 0.237], [9.184, 8.419, 12.736], [13.25, 6.72, 2.148], [3.919, 13.512, 11.962], [0.653, 7.775, 13.774], [12.85, 13.001, 1.783], [14.856, 0.641, 3.696], [6.253, 8.903, 9.911], [6.921, 12.443, 10.768], [0.648, 11.573, 9.459]], "Se": [[13.436, 12.124, 10.49], [1.892, 9.784, 4.245], [12.164, 8.863, 2.51], [6.121, 14.493, 12.035], [9.728, 13.761, 10.623], [11.014, 12.248, 4.978], [8.413, 9.743, 9.996], [11.149, 5.336, 5.256], [4.976, 14.845, 3.082], [14.365, 13.163, 14.739], [14.655, 6.417, 4.111], [0.2, 2.122, 9.9], [1.636, 0.912, 13.376], [3.258, 4.441, 2.811], [7.951, 12.831, 2.86], [4.126, 6.461, 3.655], [1.795, 12.686, 6.021], [8.243, 1.795, 2.444], [5.74, 5.204, 13.271], [7.38, 6.081, 1.787], [9.956, 6.968, 14.586], [2.722, 11.779, 1.449], [4.629, 11.502, 10.825], [7.517, 6.665, 5.473], [8.026, 2.595, 13.255], [1.666, 0.639, 1.965], [2.893, 8.46, 9.71], [3.404, 0.262, 10.214], [9.682, 13.959, 14.543], [7.092, 13.359, 8.415], [7.925, 0.374, 5.559], [1.653, 6.451, 12.082], [9.942, 11.616, 6.999], [4.719, 4.435, 6.492], [12.697, 0.488, 2.47], [9.151, 5.24, 11.309], [4.527, 2.073, 14.584], [11.539, 8.008, 6.804], [9.033, 4.294, 7.98], [6.356, 6.452, 9.444], [8.775, 9.429, 4.131], [14.824, 4.152, 0.206], [14.556, 12.487, 3.453]], "Te": [[2.295, 7.771, 0.993], [1.089, 0.302, 6.433], [11.729, 2.083, 9.594], [11.336, 4.947, 2.623], [5.365, 9.806, 2.723], [6.504, 8.552, 13.55], [13.144, 14.411, 6.796], [14.502, 11.44, 6.993], [13.496, 6.962, 8.06], [7.723, 8.648, 1.769], [12.78, 9.761, 0.192], [9.12, 1.32, 10.028], [5.831, 9.813, 7.344], [5.416, 2.666, 8.011], [11.981, 2.059, 6.799], [3.603, 3.806, 10.276], [4.352, 0.544, 6.407], [14.379, 3.236, 3.919], [9.68, 10.726, 14.092], [3.243, 8.831, 7.194], [1.411, 3.923, 12.993], [12.286, 5.929, 10.297], [0.037, 14.043, 11.836], [6.924, 11.306, 13.714], [1.306, 10.092, 12.709], [12.298, 4.227, 14.387], [12.101, 8.386, 11.631], [2.103, 3.556, 4.972], [5.547, 14.78, 0.597], [10.784, 1.56, 0.183], [11.73, 10.251, 8.205], [12.267, 1.135, 12.769], [14.681, 8.712, 5.294], [4.893, 12.7, 7.333], [2.245, 5.309, 8.601], [0.236, 3.436, 7.735]]}}, "run_times": ["melt and quench on a learned NEP in LAMMPS, and an anneal on PET-MAD-S 1.6, 6 runs (97 to 103 atoms): 659 to 716 s each on 4 vCPUs (Intel Xeon).", "r²SCAN+rVV10 relaxation in VASP, 6 runs (97 to 103 atoms): 674 to 3,077 s each on 16 vCPUs (AMD EPYC).", "r²SCAN response to a field in VASP, 2 runs (97 to 103 atoms): 2,668 to 5,653 s each on 16 vCPUs (AMD EPYC).", "r²SCAN+rVV10 force constants in VASP, 2 runs (97 to 103 atoms): 630 to 1,060 s each on 16 vCPUs (AMD EPYC).", "r²SCAN+rVV10 elastic constants in VASP, 6 runs (97 to 103 atoms): 956 to 2,371 s each on 16 vCPUs (AMD EPYC).", "HSE06 levels in VASP, 4 runs (97 to 103 atoms): 215 to 267 s each on 16 vCPUs (AMD EPYC, Intel Xeon).", "r²SCAN optical spectrum in VASP, 4 runs (97 to 103 atoms): 507 to 1,083 s each on 16 vCPUs (AMD EPYC, Intel Xeon).", "r²SCAN response to a field in VASP, with no result, 2 runs: 78 to 176 s each on 16 vCPUs (AMD EPYC, Intel Xeon)."]}